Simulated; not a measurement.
{"formula": "YNiSb", "space_group": "F-43m", "property": "relaxed structure and ground state", "method": {"name": "B3LYP", "program": "dft", "in_general": "The crystal is relaxed with density functional theory in a plane-wave PAW code, using B3LYP, a hybrid functional that was fitted to molecules, with a fifth of exact exchange, with spin. DFT starts from a learned potential's guess (PET-MAD or PET-OMat) where that lies near the starting structure, and from the starting structure too where the guess goes far. A few collinear magnetic orders are tried wherever a moment survives, and the relaxation keeps the starting symmetry unless such an order lowers it. All this is at 0 K, for perfectly ordered crystals, without zero-point energy, spin–orbit coupling, a Hubbard U or long-range dispersion forces. Here r²SCAN relaxes each crystal first and searches its magnetic orders. B3LYP then relaxes it again on a coarser k-mesh, and its energy is corrected to the usual mesh by the change that r²SCAN shows between the two. In HSE06, where we tested it, that leaves an error of about 2 meV per atom in an insulator, and up to 20 in a metal. Where both functionals give a crystal no moments and a gap of over 0.15 eV, and r²SCAN shows that the coarser mesh displaces its structure, that is corrected in the same way.", "caveats": ["Elemental Ni's magnetic order and energy are in doubt, since its d orbitals have several states. In our tests in HSE06, a ferromagnet of lower symmetry lay 0.05 eV per atom below the cubic one that was compared."]}, "notes": ["Elemental Ni's magnetic order and energy are in doubt, since its d orbitals have several states. In our tests in HSE06, a ferromagnet of lower symmetry lay 0.05 eV per atom below the cubic one that was compared."], "values": {"volume_Å3_per_atom": 21.95, "density_g_per_cm3": 6.79, "band_gap_eV": 0.89, "least_direct_gap_eV": 1.81, "magnetic_order": "none"}, "structure": {"cell": {"a": 6.41}, "sites": [["Y", "4a", 0, 0, 0], ["Ni", "4c", 0.25, 0.25, 0.25], ["Sb", "4b", 0.5, 0.5, 0.5]], "relaxed_in": "B3LYP", "starting_structure": "a measured one from the Crystallography Open Database", "before_relaxation": {"space_group": "F-43m", "cell": {"a": 6.312}, "sites": [["Y", "4a", 0, 0, 0], ["Ni", "4c", 0.25, 0.25, 0.25], ["Sb", "4b", 0.5, 0.5, 0.5]]}}, "measured": ["Measured at an unlisted temperature: a = 6.312 Å (Proc. Rare Earth Res. Conf., 11th 2, 642, 1974; COD 1523479). The relaxed volume is 4.7% larger."], "notes_on_the_results": {"notes": ["Relaxed YNiSb: space group F-43m, 3 atoms in the primitive cell, 21.95 Å³ per atom, 6.79 g/cm³", "Neighbours: Y has 4 Ni at 2.78 Å and 6 Sb at 3.21 Å. Ni has 4 Y at 2.78 Å and 4 Sb at 2.78 Å. Sb has 4 Ni at 2.78 Å and 6 Y at 3.21 Å.", "Elemental Sb couldn't be calculated in B3LYP, so there is no formation energy.", "Magnetism: no moments. No lower state with moments came from a search in r²SCAN, or from a start with high spins in B3LYP.", "r²SCAN had relaxed the crystal to 21.14 Å³ per atom.", "Band gap (B3LYP): 0.89 eV, indirect, from Γ to X. The least direct gap is 1.81 eV, at a point near k = (0.13, 0.05, 0). On this structure r²SCAN's gap is 0.38 eV, and its least direct gap is 1.22 eV. Here k is in the reciprocal axes of the conventional cell."]}, "run_times": {"this_calculation": ["r²SCAN single point, 5 runs (3 atoms): from 2 s (5×5×5 k-mesh) to 5 s (5×5×5 k-mesh, spin-polarised) on 4 vCPUs, summing to 16 s.", "r²SCAN relaxation (3 atoms, 7×7×7 k-mesh, 4 steps): 9 s on 4 vCPUs (Intel Xeon).", "B3LYP single point, 4 runs (3 atoms): from 6 s (6×6×6 k-mesh) to 19 s (5×5×5 k-mesh, spin-polarised) on 16 vCPUs (AMD EPYC), summing to 46 s.", "B3LYP relaxation (3 atoms, 5×5×5 k-mesh, 4 steps): 41 s on 16 vCPUs (Intel Xeon).", "r²SCAN single point with band energies, 5 runs (3 atoms, 7×7×7 k-mesh): from 3 s to 4 s (both of those: bands at 15 k-points) on 4 vCPUs, summing to 18 s.", "B3LYP single point with band energies (3 atoms, 6×6×6 k-mesh, bands at 1 k-point): 38 s on 16 vCPUs (AMD EPYC).", "Together these used 36 vCPU-minutes."]}}